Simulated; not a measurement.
{"formula": "Mg2RuH4", "space_group": "Cmcm", "property": "large polarons", "method": {"name": "r²SCAN, by Fröhlich's model and Feynman's solution of it, from the band masses, the Born charges and the vibrations at Γ", "program": "dft", "known_error": "In our tests on six simple semiconductors and halides, the electrons' coupling lay within 20% of the value that follows from measurements in five (listed by Devreese, arXiv:cond-mat/0004497) and was half of it in CuCl (whose measured phonon we took from memory), and holes, edges of d or f bands and compounds of Pb, Bi or Po weren't tested."}, "notes": ["Masses are in electron masses, at the polar phonons' energy from each band edge, and α is the Fröhlich coupling. The model leaves out short-range forces, which can trap a carrier whatever its α.", "Here k is in the reciprocal vectors of the cell that is given.", "The remaining notes are on the crystal's structure and ground state.", "The gap in r²SCAN is typically 20 to 30% too narrow, by our tests."], "caution": "Some of these results are doubtful; see the notes after them.", "values": {"electron_frohlich_coupling": 1.44, "electron_polaron_binding_meV": 69, "electron_polaron_mass_m_e": 1.1, "hole_frohlich_coupling": 1.17, "hole_polaron_binding_meV": 56, "hole_polaron_mass_m_e": 0.65, "mean_longitudinal_polar_phonon_meV": 47}, "structure": {"cell": {"a": 6.973, "b": 8.359, "c": 4.79}, "sites": [["Mg", "8g", 0.2095, 0.1413, 0.25], ["Ru", "4c", 0, 0.8677, 0.25], ["H", "8f", 0, 0.2785, 0.5155], ["H", "8g", 0.2405, 0.8875, 0.25]], "relaxed_in": "r²SCAN", "starting_structure": "a measured one, of the deuterated compound, from the Crystallography Open Database"}, "ground_state": {"method": "r²SCAN", "program": "dft", "energy_above_hull_meV_per_atom": 0, "magnetic_order": "none"}, "notes_on_the_results": {"notes": ["ε∞ is 6.00 and ε₀ is 13.0, and 1/ε∞ − 1/ε₀, as a mean over directions, is 0.0888. The longitudinal polar modes that screen most lie between 31 and 83 meV.", "Electrons, at a point near k = (0, 1, 0.42): the conductivity mass is 0.86, and α uses ⟨√m⟩² = 0.87. Summed over the polar modes, α is 1.44, and with a mean phonon of 47 meV the length √(ħ/2mω) is 9.7 Å. The polaron is bound by 69.1 meV, and its mass is 1.1.", "Holes, at the zone-boundary point k = (0, 1, 0): the conductivity mass is 0.51, and α uses ⟨√m⟩² = 0.57. Summed over the polar modes, α is 1.17, and with a mean phonon of 47 meV the length √(ħ/2mω) is 11.9 Å. The polaron is bound by 56.4 meV, and its mass is 0.65. With the band's anisotropy, the coupling is taken to add to the polaron's mass as α = 1.35 would in a round band. By direction and band, the masses run from about 0.27 to 1.1 or more, so one mass stands for them only roughly.", "With so narrow a calculated gap, ε∞ and a light band's mass can be far off, and the polarons' values with them."]}, "run_times": {"this_property": ["r²SCAN DFPT Γ-point phonons, permittivity and Born charges with their ground state (14 atoms, 96 k-points, further k-points of its own for the field's response): 22 s on 16 vCPUs (AMD EPYC).", "r²SCAN single point with band energies, 2 runs (14 atoms, 72 k-points): 5 s (bands at 56 k-points) and 11 s (bands at 105 k-points) on 4 vCPUs (AMD EPYC).", "Together these used 6.9 vCPU-minutes."]}}